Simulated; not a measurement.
{"formula": "Zr5Rh2In4", "space_group": "Pbam", "property": "vacancy", "of": {"defect": "Rh vacancy", "charge": 0}, "method": {"name": "r²SCAN supercell, relaxed in a fixed cell", "program": "dft", "known_error": "In 25 pure metals the vacancy's energy was 0.3 eV from the measured one on average and up to 1.1 eV off; no alloy or metallic compound was checked, and of magnetic compounds only two oxides, whose O vacancies were 0.3 and 0.9 eV too high."}, "notes": ["It is in a supercell of 88 atoms that repeats every 10.2 Å.", "In the compound the chemical potential of Rh is at most its element's, and wherever it is lower, the vacancy costs less by as much."], "values": {"formation_energy_with_its_atom_put_in_its_element_eV": 2.5, "the_same_with_no_atom_moved_eV": 2.64, "element_as": "fcc Rh (space group Fm-3m)", "change_of_net_moment_muB": 0.0}, "structure": {"cell": {"a": 7.601, "b": 17.472, "c": 3.406}, "sites": [["Zr", "2a", 0, 0, 0], ["Zr", "4g", 0.1387, 0.4193, 0], ["Zr", "4g", 0.2385, 0.7219, 0], ["Rh", "4h", 0.0533, 0.3069, 0.5], ["In", "4h", 0.0596, 0.8501, 0.5], ["In", "4h", 0.1984, 0.5675, 0.5]], "relaxed_in": "r²SCAN", "starting_structure": "a measured one from the Crystallography Open Database"}, "ground_state": {"method": "r²SCAN", "program": "dft", "energy_above_hull_meV_per_atom": 0, "magnetic_order": "none"}, "notes_on_the_results": {"notes": ["Relaxing moves the nearest atoms: 6 Zr by 0.04 Å inwards on average; 3 In by 0.04 Å inwards on average.", "A learned potential (PET-OMat) gave DFT its first guess, and found no other low minimum by pushing the atoms around this vacancy."]}, "run_times": {"this_property": ["The learned potential PET-OMat, relaxations of a supercell with a vacancy (87 atoms, 1 defect position): 25 s on 16 vCPUs (Intel Xeon).", "r²SCAN relaxation in a fixed cell, 2 runs (8 k-points, 5 steps): 82 s (87 atoms) and 2.5 min (88 atoms) on 16 vCPUs (Intel Xeon).", "r²SCAN single point, 5 runs: from 44 s (22 atoms, 384 k-points) to 6.4 min (87 atoms, 96 k-points) on 16 vCPUs (Intel Xeon), summing to 18 min.", "r²SCAN single point (22 atoms, 32 k-points): 23 s on 4 vCPUs (Intel Xeon).", "Together these used 6.0 vCPU-hours.", "Its runs, timed or not, include those on the perfect crystal, but not any shared ones behind its element's energy."]}}